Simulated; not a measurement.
{"material": "bilayer CrCuP₂Se₆", "family": "van der Waals bilayers", "design": {"layer": "CrCuP2Se6"}, "joint": "bilayer CrCuP₂Se₆", "method": "Two layers in vacuum, at 0 K, with their atoms and lattice relaxed in r²SCAN+rVV10 (PAW, 500 eV, and 700 eV for the lattice). They are also pressed up to 1.2 Å closer and relaxed again, and the lower minimum is kept. Stiffnesses are those between the layers' centres of mass, with each plane of atoms free to move as a whole, and that for shear is the mean of two directions. The parted layers keep the joint's lattice. Where a crystal has two unlike gaps that alternate, only one is calculated. Band gaps are found on a k-mesh, where any spin–orbit shift is r²SCAN's, and any shift to HSE06 is interpolated from a mesh that may be coarser. Energies and forces have no spin–orbit coupling or dipole correction. No other stacking, magnetic order or charge-density wave is sought.", "check_against_measurements": {"summary": "Against the shear modes of few-layer graphene, hBN and 18 stacks of chalcogenides, measured by Raman scattering or pump and probe, the mean shear stiffness was 38% off in a change between two of them, and it met the check's bar only without Bi₂Te₃ (Zhao et al., 2014), which had been set aside beforehand. It was too low in every case, and by 26 to 62% in the tellurides, among them MnBi₂Te₄ (Bartram et al., 2022), the only magnet or ternary, and one crystal's softer direction was threefold off (Froehlicher et al., 2017). Against breathing modes the normal stiffness was too low in 17 of 20 crystals, and most of its error is from Bi₂Te₃ and MnBi₂Te₄, whose measurements others contradict. The gap was 0.15 Å wider on average than 26 bulk crystals' (Crystallography Open Database), or 0.08 Å without the four whose outermost atoms are pnictogens. The work of separation missed its bar, and at 0.19 J/m² off in a change did no better than predicting none.", "properties": {"shear stiffness": {"bar": "met", "least_change_taken_as_resolved": "40%"}, "normal stiffness": {"bar": "missed, with an error in a change of 76% on all 20 crystals, against a bar of 28%, and 104% for predicting no change", "least_change_taken_as_resolved": "80%"}, "gap between the layers": {"bar": "missed, with an error in a change of 0.33 Å, against a bar of 0.15, and 0.64 for predicting no change", "least_change_taken_as_resolved": "0.35 Å"}}, "failed": {"work of separation": "an error in a change of 0.19 J/m², against a bar of 0.10 and 0.19 for predicting no change"}}, "start": "The layers began as they lie in a library's structure of the crystal, which a learned potential had relaxed. The library doesn't list that structure as measured. Their gap began at 3.59 Å. Once relaxed, they were pressed 1.2 Å closer and relaxed again, which led to the same energy, within 0.002 J/m².", "spins": "The spins began parallel. The cell's moment is 6.00 μB.", "k_mesh": [10, 10], "values": {"normal_stiffness_GPa_per_nm": 49.6, "breathing_mode_per_cm": 28.7, "breathing_mode_share_of_rigid_motion": 0.9, "shear_stiffness_GPa_per_nm": 11.1, "shear_modes_per_cm": [13.8, 13.9], "gap_between_outermost_nuclei_angstrom": 3.397, "nearest_atoms": "Se–Se", "nearest_distance_angstrom": 3.92, "work_of_separation_J_per_m2": 0.27, "rigid_pull_angstrom_and_J_per_m2": [[-0.362, 0.0526], [-0.182, 0.011], [-0.002, 0.0], [0.178, 0.0072], [0.358, 0.0242], [0.538, 0.0458], [0.718, 0.0688], [0.898, 0.0912], [1.078, 0.112]], "one_layer_as_it_lies_in_the_joint": {"method": "HSE06 without spin–orbit coupling", "band_gap_eV": 1.78}, "bilayer": {"method": "HSE06 without spin–orbit coupling", "band_gap_eV": 1.59}}, "structure_before_relaxing": {"lattice_angstrom": [[6.2532, 0.0, 0.0], [-3.1233, 5.4173, 0.0], [0.0, 0.0, 25.92]], "symbols": ["Cr", "Se", "Cu", "Se", "Se", "Se", "Se", "Se", "P", "P", "Cr", "Se", "Cu", "Se", "Se", "Se", "Se", "Se", "P", "P"], "positions_angstrom": [[-0.002, 3.614, 9.523], [-0.967, 5.332, 7.883], [3.162, 1.786, 9.523], [-1.973, 3.592, 11.163], [0.964, 5.333, 11.161], [1.007, 1.92, 11.159], [-1.009, 1.919, 7.885], [1.969, 3.586, 7.886], [6.249, 0.003, 8.414], [6.248, 0.002, 10.632], [1.006, 5.358, 16.397], [3.164, 1.659, 14.757], [4.17, 3.53, 16.397], [-0.965, 5.336, 18.037], [5.095, 1.66, 18.035], [2.015, 3.664, 18.034], [-0.001, 3.663, 14.759], [2.977, 5.33, 14.761], [1.003, 1.747, 15.288], [1.003, 1.746, 17.506]], "layer": [0, 0, 0, 0, 0, 0, 0, 0, 0, 0, 1, 1, 1, 1, 1, 1, 1, 1, 1, 1]}, "structure": {"lattice_angstrom": [[6.2057, -0.0018, 0.0], [-3.1011, 5.3753, 0.0], [0.0, 0.0, 25.92]], "symbols": ["Cr", "Se", "Cu", "Se", "Se", "Se", "Se", "Se", "P", "P", "Cr", "Se", "Cu", "Se", "Se", "Se", "Se", "Se", "P", "P"], "positions_angstrom": [[-0.009, 3.58, 9.627], [-0.977, 5.298, 7.995], [3.135, 1.764, 9.625], [-1.983, 3.556, 11.263], [0.958, 5.301, 11.256], [1.003, 1.881, 11.255], [-1.01, 1.878, 7.996], [1.968, 3.554, 8.003], [6.198, -0.01, 8.534], [6.198, -0.006, 10.733], [0.998, 5.323, 16.295], [3.135, 1.67, 14.659], [4.142, 3.507, 16.297], [-0.974, 5.304, 17.927], [5.074, 1.665, 17.926], [2.009, 3.624, 17.919], [-0.009, 3.626, 14.666], [2.975, 5.296, 14.667], [0.999, 1.739, 15.189], [1.002, 1.741, 17.388]], "layer": [0, 0, 0, 0, 0, 0, 0, 0, 0, 0, 1, 1, 1, 1, 1, 1, 1, 1, 1, 1]}, "run_times": ["r²SCAN+rVV10 relaxation of the lattice in the DFT code, 2 runs (20 atoms): 1,656 to 2,842 s each on 16 vCPUs (Intel Xeon).", "r²SCAN+rVV10 relaxation, 3 runs (10 to 20 atoms): 92 to 175 s each on 16 vCPUs (AMD EPYC).", "r²SCAN+rVV10 single points, 78 runs (20 atoms): 90 to 349 s each on 16 vCPUs (AMD EPYC, Intel Xeon).", "r²SCAN+rVV10 band edges, 4 runs (10 to 20 atoms): 35 to 102 s each on 16 vCPUs (AMD EPYC, Intel Xeon).", "HSE06 band edges, 2 runs (10 to 20 atoms): 159 to 586 s each on 16 vCPUs (AMD EPYC)."]}